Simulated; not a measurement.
{"formula": "PdCu5Ge2", "space_group": "Pbam", "property": "optical response and colour of a metal", "method": {"name": "r²SCAN", "program": "dft", "known_error": "In our tests on 21 metals, its reflectance near 633 nm missed the measured one by 4 percentage points in the median, but by 19 to 28 in copper, TiN and AuAl₂, and in an earlier test by 38 in VN."}, "notes": ["The spectrum is that of independent particles, without local fields or spin–orbit coupling. The free electrons' damping isn't calculated, but taken as 0.1 eV. The transitions between bands are smeared by 0.1 eV, and their lifetimes, which would smooth peaks and dips, are left out.", "A reflectance is a flat surface's at normal incidence, and the colour is that of its mirror reflection in daylight. They and ε are means over polarisations. The film is free-standing and has that mean ε, and the sunlight is AM1.5G. The sphere is far smaller than the wavelength, and a value for a range is a mean over photon energy.", "r²SCAN puts the filled d bands of Cu too high, so any transitions from them begin too low, in a true metal by some tenths of an eV.", "The lowest plasmon is taken as the first energy at which ε₁ rises through zero with an ε₂ under 2, or under 5 if that zero is sharp. The strongest peak of energy loss can lie far higher. Over 8 eV ε₁ often grazes zero, so the plasmon can be many eV wide, and another zero could have counted. Its energy hasn't been tested against measurement."], "structure": {"cell": {"a": 5.288, "b": 10.54, "c": 3.679}, "sites": [["Pd", "2a", 0, 0, 0], ["Cu", "2c", 0, 0.5, 0], ["Cu", "4g", 0.0077, 0.2538, 0], ["Cu", "4h", 0.2368, 0.6315, 0.5], ["Ge", "4h", 0.2488, 0.876, 0.5]], "relaxed_in": "r²SCAN", "starting_structure": "a calculated one from the Alexandria database"}, "values": {"unscreened_plasma_energy_of_free_electrons_eV": 6.74, "least_unscreened_plasma_energy_over_polarisations_eV": 6.41, "polarisation_of_plasmon_and_onset": "none, as they are those of the mean ε", "lowest_plasmon_eV": 16.65, "interband_onset_eV": null, "reflectance_percent": {"450 nm": 45, "550 nm": 66, "633 nm": 77, "650 nm": 79}, "permittivity_at_633_nm": {"ε1": -13, "ε2": 8.4}, "interband_ε2": {"0.5 eV": 84, "0.75 eV": 43, "1 eV": 33, "1.25 eV": 26, "1.5 eV": 15, "2 eV": 7.7, "3 eV": 7.8, "5 eV": 7.7}, "plasmonic_quality_−ε1/ε2_at_633_nm": 1.6, "colour_CIELAB": {"L*": 85, "a*": 1, "b*": 19, "C*": 19}, "sunlight_absorbed_by_an_opaque_piece_percent": 25, "daylight_through_a_10_nm_film_percent": 42, "width_of_hyperbolic_range_eV": 0.0, "absorption_of_a_small_sphere_in_water_um2_per_um3": {"400 to 700 nm": 27, "700 to 1350 nm": 2.3}, "mean_interband_ε2_from_800_to_2500_nm": 36}, "ground_state": {"method": "r²SCAN", "program": "dft", "energy_above_hull_meV_per_atom": 61, "magnetic_order": "none"}, "notes_on_the_results": {"notes": ["The free electrons' plasma energy is 6.74 eV (6.9 along a, 6.4 along b and 6.9 along c). The mean ε₁ first rises through zero at 3.12 eV, but with an ε₂ of 8.3 that is too damped to count as a plasmon. The lowest zero that is sharp, or has little loss, is the plasmon at 16.65 eV.", "Up to 8 eV, the mean ε₂ of the transitions between bands has a local peak of 9.9 at 3.6 eV. It is already over 1 at 0.3 eV, the lowest energy that is looked at, so no onset is given. A clear window, in which it stays under 1 just above the plasmon, is looked for only where the plasmon lies under 5 eV.", "At 633 nm, depending on the polarisation, it reflects 74% along a, 78% along b and 78% along c, a contrast of 4 points.", "Between 0.5 and 5 eV, a small sphere of it in water absorbs with its most prominent peak at 2.72 eV, where its cross-section for each volume is 40 μm² per μm³ and ε is −3.3 + 7.0i for the polarisation that absorbs most. By 5 eV that cross-section has risen further, to 64. The sphere's plasmon needs ε₁ near −3.5 and a small ε₂.", "From 3.43 eV to 3.72 eV, ε₁ is negative for one polarisation and positive for another, and that is the widest of several such stretches. But to count as hyperbolic it has to be larger in size than ε₂ in both, and no such range is 0.05 eV wide. Within that stretch it comes nearest at 3.48 eV, where ε is 0.50 + 9.8i along a, 0.72 + 9.8i along b and −0.76 + 11i along c."]}, "run_times": {"this_property": ["r²SCAN single point with independent-particle optics (16 atoms, 288 k-points, 144-point k-mesh for the optics, 219 bands, k·p interpolation between the k-points): 4.5 min on 4 vCPUs (Intel Xeon)."]}}